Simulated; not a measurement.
{"formula": "CaCu2O4", "space_group": "Pmna", "property": "phonon spectrum", "method": {"name": "harmonic phonons by finite displacements in r²SCAN", "program": "The DFT code for the forces and phonopy 4.13 for the interpolation, with our own scripts for the force constants and sums", "known_error": "In our tests of r²SCAN on insulators without moments, the highest optical frequency at Γ, without any longitudinal shift, was typically 1.3% from the measured one (91 crystals) and the entropy at 298 K 1.2% (62), with nine in ten within about 6 and 4%, but one soft polar mode was 30% too low."}, "notes": ["The force constants are from frozen waves at 8 distinct wavevectors, on a superlattice that is at least 7 Å across.", "The LO–TO splitting is from Born charges and ε∞ found by perturbation theory with r²SCAN.", "The optical frequencies at Γ are without the shift of the longitudinal modes.", "On a superlattice under 10 Å across the displacements may be off by 5% or more, since it has few of the long waves on which they rest.", "The sums over the modes are given whether or not the crystal survives to each temperature, and leave out anharmonicity and thermal expansion.", "An instability between the calculated wavevectors could be missed, as could a weak one to a uniform strain.", "The Debye temperature is that of a Debye spectrum with the same mean frequency, and can lie far from the usual one, which rests on the sound waves.", "The dispersion's lines are in the reciprocal axes of the conventional cell, and run from Γ up to the wave that doubles the primitive cell. A point with * is interpolated, which is least sure for the lowest branches, and can make a real mode imaginary. At ζ = 0 the longitudinal modes have their shift for that direction. On a superlattice under 10 Å across, a low mode with * can be off by half or more, as one was in our test of HfVGe.", "Wavevectors q are in the reciprocal axes of the conventional cell.", "The remaining notes are on the crystal's structure and ground state.", "In our tests on oxides and fluorides of Cu or Ag that is beyond divalent, the gap in r²SCAN was typically 45 to 65% narrower than HSE06's, which may itself be too wide."], "structure": {"cell": {"a": 5.255, "b": 3.939, "c": 8.232}, "sites": [["Ca", "2a", 0, 0, 0], ["Cu", "4h", 0, 0.3242, 0.3596], ["O", "4f", 0.2681, 0.5, 0], ["O", "4g", 0.25, 0.0998, 0.25]], "relaxed_in": "r²SCAN", "starting_structure": "a calculated one from the Alexandria database"}, "values": {"has_imaginary_modes": false, "highest_frequency_cm-1": 715, "optical_frequencies_at_gamma_cm-1": [105, 129, 149, 152, 164, 175, 189, 189, 213, 217, 228, 241, 260, 261, 284, 285, 306, 311, 327, 342, 346, 417, 426, 428, 448, 510, 528, 557, 559, 605, 618, 627, 644, 648, 660, 663, 669, 669, 708], "highest_longitudinal_frequency_at_gamma_cm-1": 715, "frequencies_at_zone_boundary_cm-1": {"q = (0, 1/2, 1/2)": [60, 60, 102, 102, 143, 143, 180, 180, 192, 192, 200, 200, 249, 249, 252, 252, 258, 258, 273, 273, 335, 335, 349, 349, 429, 429, 430, 430, 530, 530, 559, 559, 610, 610, 634, 634, 655, 655, 667, 667, 688, 688], "q = (1/2, 0, 0)": [64, 64, 120, 120, 150, 150, 150, 150, 192, 192, 209, 209, 234, 234, 262, 262, 291, 291, 292, 292, 309, 309, 357, 357, 377, 377, 475, 475, 488, 488, 584, 584, 602, 602, 634, 634, 643, 643, 654, 654, 702, 702], "q = (0, 0, 1/2)": [65, 65, 69, 69, 105, 105, 177, 177, 196, 196, 201, 201, 217, 217, 241, 241, 281, 281, 284, 284, 335, 335, 336, 336, 431, 431, 439, 439, 520, 520, 558, 558, 610, 610, 640, 640, 654, 654, 666, 666, 712, 712], "q = (0, 1/2, 0)": [69, 90, 95, 112, 145, 147, 154, 154, 182, 187, 200, 202, 224, 225, 267, 268, 275, 296, 300, 305, 316, 323, 335, 335, 409, 413, 446, 448, 530, 537, 555, 562, 607, 616, 633, 634, 642, 662, 664, 670, 672, 695], "q = (1/2, 1/2, 1/2)": [88, 88, 110, 110, 158, 158, 164, 164, 183, 183, 230, 230, 239, 239, 244, 244, 284, 284, 293, 293, 295, 295, 369, 369, 382, 382, 485, 485, 495, 495, 590, 590, 596, 596, 631, 631, 639, 639, 668, 668, 673, 673], "q = (1/2, 1/2, 0)": [100, 100, 122, 122, 141, 141, 174, 174, 183, 183, 228, 228, 242, 242, 246, 246, 276, 276, 293, 293, 295, 295, 356, 356, 396, 396, 488, 488, 494, 494, 589, 589, 596, 596, 631, 631, 640, 640, 656, 656, 682, 682], "q = (1/2, 0, 1/2)": [117, 117, 122, 122, 132, 132, 154, 154, 172, 172, 201, 201, 239, 239, 261, 261, 277, 277, 311, 311, 311, 311, 363, 363, 371, 371, 477, 477, 485, 485, 585, 585, 604, 604, 626, 626, 643, 643, 679, 679, 683, 683]}, "dispersion_cm-1": {"(ζ, 0, 0)": {"ζ = 0": [0, 0, 0, 105, 129, 149, 152, 164, 175, 189, 189, 213, 217, 228, 260, 261, 266, 285, 291, 306, 311, 327, 342, 346, 417, 426, 428, 448, 510, 528, 557, 560, 605, 618, 627, 644, 648, 663, 669, 669, 706, 708], "ζ = 1/4*": [35, 44, 119, 119, 137, 142, 157, 160, 162, 176, 203, 205, 222, 253, 255, 263, 277, 283, 302, 302, 311, 320, 323, 362, 396, 405, 450, 465, 497, 509, 570, 584, 596, 599, 635, 644, 647, 659, 662, 663, 695, 707], "ζ = 1/2": [64, 64, 120, 120, 150, 150, 150, 150, 192, 192, 209, 209, 234, 234, 262, 262, 291, 291, 292, 292, 309, 309, 357, 357, 377, 377, 475, 475, 488, 488, 584, 584, 602, 602, 634, 634, 643, 643, 654, 654, 702, 702]}, "(0, ζ, 0)": {"ζ = 0": [0, 0, 0, 105, 129, 149, 152, 164, 175, 189, 192, 217, 228, 233, 241, 260, 261, 284, 285, 306, 311, 327, 346, 390, 417, 426, 428, 448, 522, 528, 557, 559, 605, 618, 627, 644, 648, 660, 663, 669, 683, 708], "ζ = 1/4*": [48, 72, 74, 120, 128, 137, 157, 166, 171, 187, 191, 218, 224, 235, 248, 260, 263, 291, 293, 309, 310, 325, 340, 368, 411, 418, 440, 450, 526, 533, 556, 561, 606, 617, 630, 641, 643, 662, 663, 669, 678, 701], "ζ = 1/2": [69, 90, 95, 112, 145, 147, 154, 154, 182, 187, 200, 202, 224, 225, 267, 268, 275, 296, 300, 305, 316, 323, 335, 335, 409, 413, 446, 448, 530, 537, 555, 562, 607, 616, 633, 634, 642, 662, 664, 670, 672, 695]}, "(0, 0, ζ)": {"ζ = 0": [0, 0, 0, 105, 129, 149, 152, 164, 175, 189, 194, 213, 226, 228, 241, 260, 261, 284, 285, 306, 311, 327, 342, 346, 426, 428, 435, 448, 510, 528, 557, 559, 605, 618, 632, 644, 648, 660, 663, 669, 708, 715], "ζ = 1/4*": [31, 37, 55, 96, 101, 139, 170, 174, 176, 193, 195, 214, 219, 223, 244, 246, 276, 282, 283, 291, 325, 330, 341, 342, 429, 430, 434, 446, 513, 526, 557, 559, 606, 615, 634, 645, 648, 659, 664, 668, 709, 714], "ζ = 1/2": [65, 65, 69, 69, 105, 105, 177, 177, 196, 196, 201, 201, 217, 217, 241, 241, 281, 281, 284, 284, 335, 335, 336, 336, 431, 431, 439, 439, 520, 520, 558, 558, 610, 610, 640, 640, 654, 654, 666, 666, 712, 712]}}, "density_of_states": {"bin_width_cm-1": 40, "percent_of_modes": [0, 3, 6, 7, 11, 7, 9, 9, 6, 3, 3, 4, 4, 2, 7, 6, 11, 4]}, "mean_frequency_cm-1": 371, "mean_frequency_by_element_cm-1": {"Ca": 209, "Cu": 282, "O": 456}, "debye_temperature_of_the_mean_frequency_K": 712, "widest_gap_cm-1": 18, "branch_groups": [{"branches": 30, "range_cm-1": [0, 537], "kinetic_energy_percent": {"O": 46, "Cu": 34, "Ca": 20}}, {"branches": 4, "range_cm-1": [555, 618], "kinetic_energy_percent": {"O": 91}}, {"branches": 8, "range_cm-1": [626, 715], "kinetic_energy_percent": {"O": 80, "Cu": 20}}], "zero_point_energy_meV_per_atom": 69.0, "vibrational_free_energy_meV_per_atom": {"50 K": 69, "100 K": 68, "200 K": 59, "298 K": 44, "600 K": -39, "1000 K": -204}, "vibrational_entropy_J_per_K_mol_atoms": {"50 K": 1.0, "100 K": 4.2, "200 K": 11.8, "298 K": 18.5, "600 K": 33.3, "1000 K": 45.4}, "isochoric_heat_capacity_J_per_K_mol_atoms": {"50 K": 2.4, "100 K": 7.3, "200 K": 14.6, "298 K": 18.7, "600 K": 23.0, "1000 K": 24.2}, "isochoric_specific_heat_at_298_K_J_per_g_K": 0.567, "mean_on_site_force_constant_N_per_m": {"Ca": 112, "Cu": 432, "O": 226}, "rms_displacement_along_one_axis_at_298_K_Å": {"Ca": 0.085, "Cu": 0.077, "O": 0.09}, "rms_displacement_along_one_axis_at_0_K_Å": {"Ca": 0.048, "Cu": 0.039, "O": 0.056}, "rms_displacement_by_axis_at_298_K_Å": {"Ca": {"a": 0.076, "b": 0.088, "c": 0.089}, "Cu": {"a": 0.063, "b": 0.09, "c": 0.076}, "O": {"a": 0.074, "b": 0.1, "c": 0.093}}}, "ground_state": {"method": "r²SCAN", "program": "dft", "energy_above_hull_meV_per_atom": 47, "magnetic_order": "none"}, "notes_on_the_results": {"notes": ["The zone's boundary is listed only where a wave doubles the cell. The softest mode there has 61% of its kinetic energy on Cu and 30% on O. O moves furthest.", "The remaining notes are on the crystal's structure and ground state.", "The crystal lies 47 meV per atom above another structure of this formula, one from the Materials Project in space group I4_1/a."]}, "run_times": {"this_property": ["r²SCAN single point, 19 runs (14 atoms, 128 k-points): 16 to 33 s each on 4 vCPUs (AMD EPYC), summing to 9.3 min.", "r²SCAN single point, 44 runs (28 atoms, 64 k-points): 14 to 25 s each on 16 vCPUs (AMD EPYC), summing to 14 min.", "r²SCAN DFPT permittivity and Born charges with their ground state (14 atoms, 120 k-points, further k-points of its own for the field's response): 15 s on 16 vCPUs (AMD EPYC).", "phonopy, phonon spectrum and thermal properties from given force constants (14 atoms): 3 s on 4 vCPUs (AMD EPYC).", "phonopy, phonon density of states from given force constants (14 atoms): 2 s on 4 vCPUs (AMD EPYC).", "phonopy, phonon dispersion from given force constants (14 atoms): 2 s on 4 vCPUs (AMD EPYC).", "Together these used 4.5 vCPU-hours."]}}